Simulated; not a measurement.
{"material": "AuAl₂ on ZnO(0001)", "family": "contacts to zinc oxide and gallium oxide", "design": {"semiconductor": "ZnO", "face": "(0001)", "contact": "AuAl2"}, "name": "AuAl₂ on ZnO(0001)", "semiconductor": "ZnO", "semiconductor_face": "(0001)", "contact": "AuAl2", "contact_structure": "fluorite type", "contact_space_group": "Fm-3m", "spin": "none, so any magnetic order is left out", "terminating_element": null, "segregated_element": null, "method": "Periodic cells of alternating semiconductor and contact, each with two interfaces and its own orientation of the contact, which takes the strain. The learned potential PET-MAD chose each cell's endings and arrangement. Our DFT code then relaxed all but the semiconductor's middle in r²SCAN (PAW, 480 eV). A barrier joins r²SCAN's Fermi level to the bulk's HSE06 band edges through the electrostatic potential in that middle, with spin–orbit coupling in the valence edge. It is the named face's, and the interface energy is the mean of that face's and the opposite one's. The interface energy is against the bulk semiconductor and the strained contact, whose strain energy is the learned potential's, at the chemical potentials given, which are in the middle of any range that is left free, and against the pure element for any added atoms. That with no reservoir has each cell at the potentials that favour it least, of those that the two crystals allow. A relaxation has settled once its forces are under 0.12 eV/Å and the next step promises under 0.03 eV, or once they are under 0.35 eV/Å and two steps have gained under 0.03 eV.", "check_against_measurements": {"summary": "This method failed its comparison with measurements on such contacts. Against published electron barriers of 28 contacts on ZnO and β-Ga₂O₃, it was 0.57 eV off (root mean square), and 0.28 eV too low on average. The difference between two contacts was 0.75 eV off, which is worse than the 0.25 eV of predicting none, as it makes barriers vary with the metal far more than measured ones do. Compounds and interface energies are unchecked. That comparison came before the search was made to favour stoichiometric faces, and a rerun of most of its cases was still worse than predicting none. The calculated gaps of ZnO and β-Ga₂O₃ are only 2.50 and 4.19 eV, against a measured 3.35 (as quoted in Allen's thesis, University of Canterbury, 2008) and 4.88 (as quoted by Mock et al., Physical Review B 96, 245205, 2017), so hole barriers are probably too low. So these values are this method's, and aren't known to be a real contact's.", "properties": {}}, "notes": ["on this polar face the barrier is rough, as the potential's slope in the semiconductor's middle is followed in a straight line to the face", "every interface is clean and at 0 K; the search lets the outer 3 to 4 Å of each crystal mix, which for a reactive metal can take up most or all of the contact, as that may be only 11 Å thick", "the search is short and can miss the lowest arrangement, and the barriers have no image lowering or band bending", "the k-mesh is shifted to leave out the zone's centre, so states at a band's very edge aren't sampled; a negative barrier means that the Fermi level lies in the band, and its size is rough", "VASP supplied the band edges' small steps from the k-mesh to the true extrema, and the spin–orbit shift", "in choosing the cells, any more or less O than a stoichiometric face has was priced at whichever end of the semiconductor's range of chemical potentials favours it least", "the search could add or remove outer atoms, so the element that meets the contact needn't be the one that usually ends this face"], "caution": "Some of these results are doubtful; see the notes after them.", "electron_barrier_eV": -1.01, "hole_barrier_eV": 3.51, "hse06_band_gap_eV": 2.5, "interface_energy_J_per_m2": -2.03, "interface_energy_with_no_reservoir_J_per_m2": -0.29, "values_are": "means over the cells", "cells_without_a_result": 0, "barrier_standard_error_eV": 0.27, "barrier_standard_error_is": "from the 0.27 eV by which such a contact's cells usually scatter", "chemical_potentials_against_the_elements_eV": {"Zn": -1.64, "O": -1.64, "Au": -0.73, "Al": -0.36}, "cells": [{"contact_face": "(111)", "contact_strains_percent": [0.8, 0.8], "area_angstrom2": 63.6, "formula": "Al36Au17O71Zn63", "electron_barrier_eV": -1.01, "hole_barrier_eV": 3.51, "interface_energy_J_per_m2": -2.03, "rough_electron_barrier_at_the_opposite_face_eV": 0.04, "depth_of_the_deepest_atom_whose_bonding_differs_from_the_bulks_angstrom": 5.4, "k_mesh": [4, 4, 1], "largest_force_eV_per_angstrom": 0.105, "relaxation_settled": true, "thickest_mixed_layer_angstrom": 2.9, "contact_atoms": 53, "contact_atoms_over_3.6_angstrom_from_the_semiconductors": 30, "structure_from_the_learned_potential": {"lattice_angstrom": [[-1.619, 8.415, 0.0], [-6.478, -5.61, 0.0], [0.177, 0.254, 39.932]], "species": ["Al", "Al", "Al", "Al", "Au", "Au", "Au", "Au", "Zn", "Al", "Al", "Al", "O", "O", "O", "O", "O", "Zn", "O", "O", "Zn", "Zn", "Zn", "Zn", "Zn", "Al", "O", "O", "O", "O", "O", "O", "O", "Zn", "Zn", "Zn", "Zn", "Zn", "Zn", "Zn", "O", "O", "O", "O", "O", "O", "O", "Zn", "Zn", "Zn", "Zn", "Zn", "Zn", "Zn", "O", "O", "O", "O", "O", "O", "O", "Zn", "Zn", "Zn", "Zn", "Zn", "Zn", "Zn", "O", "O", "O", "O", "O", "O", "O", "Zn", "Zn", "Zn", "Zn", "Zn", "Zn", "Zn", "O", "O", "O", "O", "O", "O", "O", "Zn", "Zn", "Zn", "Zn", "Zn", "Zn", "Zn", "O", "O", "O", "O", "O", "O", "O", "Zn", "Zn", "Zn", "Zn", "Zn", "Zn", "Zn", "Zn", "Zn", "Zn", "O", "O", "O", "Zn", "O", "O", "O", "Zn", "Zn", "O", "Zn", "Zn", "O", "Zn", "O", "Zn", "O", "Zn", "O", "Zn", "O", "Zn", "O", "O", "Zn", "O", "Al", "Al", "Al", "O", "O", "O", "O", "O", "O", "O", "Al", "Al", "Al", "Al", "Au", "Au", "Au", "Au", "Al", "Al", "Al", "Al", "Au", "Al", "Al", "Al", "Al", "Al", "Au", "Au", "Au", "Au", "Al", "Al", "Al", "Al", "Al", "Al", "Al", "Al", "Au", "Au", "Au", "Au", "Al", "Al", "Al", "Al"], "cartesian_positions_angstrom": [[-5.627, -4.611, -14.173], [-3.166, 2.348, -14.16], [-2.322, -1.728, -14.194], [-6.488, -0.489, -14.027], [-4.81, 4.313, -13.598], [-4.069, 0.014, -13.425], [-1.486, 7.122, -13.447], [-0.805, 2.74, -13.32], [-2.454, 4.816, -12.734], [-4.811, -2.392, -12.631], [-5.455, 2.06, -12.608], [-1.506, 0.398, -12.152], [-5.037, 2.574, -10.878], [-4.762, -2.684, -10.832], [-2.912, 0.085, -10.856], [-0.259, 0.123, -10.755], [-3.022, 5.4, -10.606], [-4.818, 4.549, -10.303], [-6.6, -0.079, -10.388], [-1.625, 2.96, -10.399], [-4.771, -0.744, -10.208], [-6.431, -3.614, -10.121], [-6.765, 1.847, -10.114], [-3.258, 1.924, -10.111], [-1.635, -1.167, -9.951], [-1.558, 4.638, -9.919], [-4.859, 4.648, -8.295], [-4.795, -0.911, -8.225], [-6.53, 1.904, -8.163], [-6.437, -3.723, -8.152], [-3.277, 1.872, -8.149], [-1.627, 4.682, -8.127], [-1.624, -0.973, -8.049], [-4.808, -2.781, -7.557], [-6.418, 0.023, -7.542], [-4.902, 2.817, -7.527], [-1.618, 2.759, -7.512], [-0.013, 0.036, -7.464], [-3.238, 0.021, -7.468], [-3.3, 5.549, -7.46], [-4.848, -2.796, -5.586], [-6.47, -0.0, -5.575], [-3.24, 0.009, -5.52], [-4.867, 2.81, -5.565], [-0.003, 0.008, -5.514], [-1.618, 2.806, -5.553], [-3.247, 5.594, -5.522], [-6.466, -3.724, -4.899], [-1.606, 4.674, -4.901], [-4.862, -0.939, -4.897], [-6.478, 1.862, -4.898], [-1.622, -0.94, -4.892], [-3.245, 1.885, -4.896], [-4.878, 4.667, -4.888], [-6.478, -3.74, -2.929], [-1.619, 4.675, -2.929], [-4.858, -0.935, -2.929], [-6.478, 1.87, -2.929], [-1.619, -0.935, -2.929], [-3.239, 1.87, -2.929], [-4.858, 4.675, -2.929], [-4.858, -2.805, -2.296], [-6.478, 0.0, -2.296], [-3.239, 0.0, -2.296], [-4.858, 2.805, -2.296], [0.0, 0.0, -2.296], [-1.619, 2.805, -2.296], [-3.239, 5.61, -2.296], [-4.858, -2.805, -0.316], [-6.478, 0.0, -0.316], [-3.239, 0.0, -0.316], [-4.858, 2.805, -0.316], [0.0, 0.0, -0.316], [-1.619, 2.805, -0.316], [-3.239, 5.61, -0.316], [-6.478, -3.74, 0.316], [-1.619, 4.675, 0.316], [-4.858, -0.935, 0.316], [-6.478, 1.87, 0.316], [-1.619, -0.935, 0.316], [-3.239, 1.87, 0.316], [-4.858, 4.675, 0.316], [-6.478, -3.74, 2.296], [-1.619, 4.675, 2.296], [-4.858, -0.935, 2.296], [-6.478, 1.87, 2.296], [-1.619, -0.935, 2.296], [-3.239, 1.87, 2.296], [-4.858, 4.675, 2.296], [-4.858, -2.805, 2.929], [-6.478, 0.0, 2.929], [-3.239, 0.0, 2.929], [-4.858, 2.805, 2.929], [0.0, 0.0, 2.929], [-1.619, 2.805, 2.929], [-3.239, 5.61, 2.929], [-4.876, -2.826, 4.973], [-6.451, 0.024, 5.102], [-3.248, 0.047, 4.878], [-4.875, 2.805, 4.934], [-0.032, -0.015, 4.92], [-1.593, 2.809, 4.96], [-3.258, 5.55, 4.868], [-6.495, -3.794, 5.607], [-1.633, 4.682, 5.368], [-4.792, -0.96, 5.395], [-6.506, 1.971, 5.603], [-1.642, -0.978, 5.674], [-3.246, 1.907, 5.529], [-4.869, 4.652, 5.572], [-6.412, 0.068, 7.783], [-2.921, -0.15, 7.636], [-3.17, 5.923, 7.661], [-6.419, -3.743, 7.617], [-3.158, 1.819, 7.532], [-6.391, 1.987, 7.653], [-4.748, -2.88, 8.182], [-4.752, -0.845, 8.13], [-4.73, 4.665, 7.579], [-1.592, 4.786, 8.212], [-1.593, 2.742, 8.24], [-4.674, 2.822, 8.292], [-1.546, -0.899, 8.842], [-7.982, 2.866, 8.433], [-4.705, -0.855, 10.194], [-4.746, -2.805, 10.186], [-1.486, 4.73, 10.3], [-1.588, 2.762, 10.243], [-1.389, -0.9, 10.718], [-4.556, 2.878, 10.306], [-4.876, 4.721, 11.026], [0.261, 0.147, 10.568], [-6.198, 2.122, 11.016], [-6.294, 0.042, 10.999], [-6.39, -3.565, 11.0], [-3.17, -0.206, 11.229], [-3.038, 5.591, 11.249], [-3.065, 1.879, 11.203], [-6.743, -2.832, 12.771], [-6.08, 0.192, 12.839], [-2.729, 5.441, 13.008], [-3.136, -0.394, 13.036], [-5.425, 1.838, 12.902], [-2.536, 1.205, 13.241], [-4.101, -3.774, 12.942], [-3.112, 3.714, 13.298], [-4.803, -0.947, 13.364], [-1.134, 5.648, 13.526], [-2.131, -1.696, 13.736], [-4.852, 3.294, 13.741], [-1.711, 2.625, 13.808], [-5.282, -2.679, 13.756], [-2.146, -1.874, 15.561], [-0.45, 2.842, 15.966], [-1.463, 6.719, 16.584], [-4.621, 4.108, 16.098], [-3.762, -0.09, 16.472], [-4.531, -2.49, 16.778], [-1.415, 0.623, 16.828], [-5.281, 1.896, 16.921], [-2.306, 4.33, 16.917], [-5.481, -4.79, 17.588], [-1.326, 7.245, 19.115], [-4.562, 4.529, 18.78], [-0.584, 2.961, 18.788], [-3.739, 0.459, 18.953], [-6.18, -0.566, 17.388], [-2.143, 4.909, 19.634], [-5.372, 2.272, 19.761], [-1.334, 0.733, 19.694], [-4.616, -1.91, 19.549], [-5.366, -4.253, 20.584], [-2.188, -1.606, 20.482], [-6.189, -0.116, 20.598], [-2.937, 2.65, 20.578], [-2.115, 4.985, 22.265], [-5.399, 2.2, 22.346], [-1.315, 0.795, 22.283], [-4.592, -1.976, 22.242], [-2.935, 2.643, 23.151], [-6.191, -0.147, 23.24], [-2.137, -1.542, 23.082], [-5.394, -4.303, 23.176], [-1.352, 7.357, 23.929], [-4.548, 4.543, 23.824], [-0.557, 3.135, 24.024], [-3.74, 0.313, 23.954]]}, "structure_relaxed_in_r2scan": {"lattice_angstrom": [[-1.619, 8.415, 0.0], [-6.478, -5.61, 0.0], [0.064, 0.18, 39.855]], "species": ["Al", "Al", "Al", "Al", "Au", "Au", "Au", "Au", "Zn", "Al", "Al", "Al", "O", "O", "O", "O", "O", "Zn", "O", "O", "Zn", "Zn", "Zn", "Zn", "Zn", "Al", "O", "O", "O", "O", "O", "O", "O", "Zn", "Zn", "Zn", "Zn", "Zn", "Zn", "Zn", "O", "O", "O", "O", "O", "O", "O", "Zn", "Zn", "Zn", "Zn", "Zn", "Zn", "Zn", "O", "O", "O", "O", "O", "O", "O", "Zn", "Zn", "Zn", "Zn", "Zn", "Zn", "Zn", "O", "O", "O", "O", "O", "O", "O", "Zn", "Zn", "Zn", "Zn", "Zn", "Zn", "Zn", "O", "O", "O", "O", "O", "O", "O", "Zn", "Zn", "Zn", "Zn", "Zn", "Zn", "Zn", "O", "O", "O", "O", "O", "O", "O", "Zn", "Zn", "Zn", "Zn", "Zn", "Zn", "Zn", "Zn", "Zn", "Zn", "O", "O", "O", "Zn", "O", "O", "O", "Zn", "Zn", "O", "Zn", "Zn", "O", "Zn", "O", "Zn", "O", "Zn", "O", "Zn", "O", "Zn", "O", "O", "Zn", "O", "Al", "Al", "Al", "O", "O", "O", "O", "O", "O", "O", "Al", "Al", "Al", "Al", "Au", "Au", "Au", "Au", "Al", "Al", "Al", "Al", "Au", "Al", "Al", "Al", "Al", "Al", "Au", "Au", "Au", "Au", "Al", "Al", "Al", "Al", "Al", "Al", "Al", "Al", "Au", "Au", "Au", "Au", "Al", "Al", "Al", "Al"], "cartesian_positions_angstrom": [[-5.626, -4.606, -14.066], [-3.161, 2.379, -14.129], [-2.287, -1.718, -14.133], [-6.456, -0.48, -13.908], [-4.805, 4.323, -13.588], [-4.032, 0.01, -13.405], [-1.471, 7.109, -13.38], [-0.816, 2.723, -13.25], [-2.427, 4.776, -12.806], [-4.806, -2.399, -12.625], [-5.445, 2.054, -12.633], [-1.539, 0.373, -12.172], [-5.044, 2.564, -10.894], [-4.756, -2.676, -10.825], [-2.924, 0.088, -10.844], [-0.276, 0.102, -10.776], [-3.043, 5.4, -10.598], [-4.825, 4.546, -10.303], [-6.607, -0.074, -10.37], [-1.63, 2.961, -10.382], [-4.776, -0.739, -10.203], [-6.436, -3.631, -10.145], [-6.763, 1.856, -10.114], [-3.262, 1.922, -10.121], [-1.644, -1.166, -9.95], [-1.574, 4.645, -9.929], [-4.866, 4.642, -8.293], [-4.801, -0.912, -8.215], [-6.536, 1.906, -8.159], [-6.44, -3.728, -8.164], [-3.284, 1.869, -8.15], [-1.635, 4.683, -8.135], [-1.629, -0.973, -8.042], [-4.815, -2.784, -7.565], [-6.428, 0.021, -7.553], [-4.905, 2.814, -7.529], [-1.621, 2.759, -7.533], [-0.019, 0.037, -7.466], [-3.242, 0.021, -7.47], [-3.305, 5.546, -7.466], [-4.85, -2.796, -5.583], [-6.474, -0.002, -5.576], [-3.242, 0.009, -5.512], [-4.869, 2.808, -5.558], [-0.005, 0.008, -5.509], [-1.619, 2.804, -5.562], [-3.249, 5.591, -5.52], [-6.469, -3.722, -4.906], [-1.607, 4.672, -4.909], [-4.864, -0.937, -4.904], [-6.48, 1.861, -4.905], [-1.624, -0.942, -4.899], [-3.243, 1.887, -4.903], [-4.88, 4.668, -4.893], [-6.478, -3.74, -2.929], [-1.619, 4.675, -2.929], [-4.858, -0.935, -2.929], [-6.478, 1.87, -2.929], [-1.619, -0.935, -2.929], [-3.239, 1.87, -2.929], [-4.858, 4.675, -2.929], [-4.858, -2.805, -2.296], [-6.478, 0.0, -2.296], [-3.239, 0.0, -2.296], [-4.858, 2.805, -2.296], [0.0, 0.0, -2.296], [-1.619, 2.805, -2.296], [-3.239, 5.61, -2.296], [-4.858, -2.805, -0.316], [-6.478, 0.0, -0.316], [-3.239, 0.0, -0.316], [-4.858, 2.805, -0.316], [0.0, 0.0, -0.316], [-1.619, 2.805, -0.316], [-3.239, 5.61, -0.316], [-6.478, -3.74, 0.316], [-1.619, 4.675, 0.316], [-4.858, -0.935, 0.316], [-6.478, 1.87, 0.316], [-1.619, -0.935, 0.316], [-3.239, 1.87, 0.316], [-4.858, 4.675, 0.316], [-6.478, -3.74, 2.296], [-1.619, 4.675, 2.296], [-4.858, -0.935, 2.296], [-6.478, 1.87, 2.296], [-1.619, -0.935, 2.296], [-3.239, 1.87, 2.296], [-4.858, 4.675, 2.296], [-4.858, -2.805, 2.929], [-6.478, 0.0, 2.929], [-3.239, 0.0, 2.929], [-4.858, 2.805, 2.929], [0.0, 0.0, 2.929], [-1.619, 2.805, 2.929], [-3.239, 5.61, 2.929], [-4.874, -2.822, 4.962], [-6.448, 0.035, 5.028], [-3.234, 0.047, 4.89], [-4.877, 2.811, 4.927], [-0.034, -0.008, 4.932], [-1.599, 2.821, 4.949], [-3.259, 5.554, 4.869], [-6.498, -3.773, 5.612], [-1.62, 4.693, 5.392], [-4.805, -0.951, 5.389], [-6.501, 1.962, 5.614], [-1.63, -0.98, 5.626], [-3.25, 1.919, 5.538], [-4.868, 4.656, 5.582], [-6.434, 0.07, 7.827], [-2.982, -0.141, 7.633], [-3.15, 5.876, 7.673], [-6.424, -3.736, 7.613], [-3.16, 1.83, 7.536], [-6.384, 1.988, 7.658], [-4.758, -2.869, 8.193], [-4.767, -0.835, 8.182], [-4.737, 4.668, 7.587], [-1.596, 4.784, 8.316], [-1.595, 2.742, 8.27], [-4.672, 2.822, 8.321], [-1.543, -0.879, 8.747], [-7.953, 2.886, 8.448], [-4.724, -0.874, 10.229], [-4.757, -2.832, 10.188], [-1.494, 4.686, 10.366], [-1.616, 2.714, 10.261], [-1.411, -0.924, 10.65], [-4.56, 2.87, 10.326], [-4.889, 4.711, 11.055], [0.255, 0.116, 10.536], [-6.204, 2.114, 11.044], [-6.307, 0.031, 11.029], [-6.399, -3.596, 11.009], [-3.164, -0.243, 11.23], [-3.056, 5.592, 11.26], [-3.083, 1.883, 11.272], [-6.774, -2.832, 12.748], [-6.093, 0.18, 12.862], [-2.751, 5.426, 13.019], [-3.14, -0.413, 13.032], [-5.44, 1.829, 12.917], [-2.553, 1.196, 13.219], [-4.125, -3.786, 12.936], [-3.141, 3.695, 13.268], [-4.806, -0.963, 13.354], [-1.152, 5.608, 13.53], [-2.105, -1.676, 13.756], [-4.884, 3.292, 13.782], [-1.725, 2.613, 13.817], [-5.318, -2.695, 13.754], [-2.102, -1.827, 15.595], [-0.481, 2.889, 15.966], [-1.417, 6.888, 16.632], [-4.573, 4.114, 16.128], [-3.735, -0.066, 16.54], [-4.528, -2.468, 16.634], [-1.371, 0.671, 16.826], [-5.257, 1.957, 17.068], [-2.289, 4.436, 16.985], [-5.447, -4.562, 17.834], [-1.305, 7.261, 19.172], [-4.518, 4.494, 18.814], [-0.569, 3.054, 18.84], [-3.721, 0.414, 19.016], [-6.176, -0.512, 17.227], [-2.139, 4.945, 19.684], [-5.347, 2.201, 19.841], [-1.324, 0.762, 19.722], [-4.585, -1.958, 19.621], [-5.35, -4.309, 20.651], [-2.172, -1.603, 20.479], [-6.188, -0.174, 20.645], [-2.918, 2.656, 20.561], [-2.115, 4.967, 22.294], [-5.405, 2.169, 22.395], [-1.317, 0.769, 22.291], [-4.592, -2.004, 22.284], [-2.931, 2.619, 23.124], [-6.201, -0.183, 23.274], [-2.14, -1.559, 23.068], [-5.395, -4.332, 23.211], [-1.363, 7.323, 23.891], [-4.525, 4.521, 23.76], [-0.558, 3.111, 23.984], [-3.733, 0.294, 23.894]]}}], "notes_on_the_results": {"notes": ["in cell 1 one or more of the contact's atoms have at least four O neighbours, as in their oxide, which the mixed layer's thickness can miss; the barrier is that of this reacted interface", "in cell 1 the two interfaces together hold much more O than the semiconductor's formula gives, as the search could add and remove atoms; a real contact with less O to draw on could have another barrier", "at electron barriers under 0.37 eV the Fermi level is inside r²SCAN's own conduction band, whose electrons may hold the barrier up", "in its cell the two crystals have mixed, so the interface isn't abrupt: the barrier there is that of the mixed layer found, and not of the contact's own crystal and face, and the interface energy includes the heat of that reaction, as far as this thin cell and short search let it go", "the search could add or remove atoms at the chemical potentials given, as if from a reservoir, and the interface energy includes what that gained; had the two crystals been their only source, with pure elements left over, the same cells would give −0.29 J/m², or less if those elements reacted in turn"]}, "run_times": ["structure search with the learned potential PET-MAD (187 atoms): 905 s on 16 vCPUs (AMD EPYC).", "r²SCAN relaxation in our DFT code (187 atoms): 237 s on 16 vCPUs (Intel Xeon).", "r²SCAN single point in our DFT code (187 atoms): 982 s on 16 vCPUs (AMD EPYC)."]}